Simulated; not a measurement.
{"material": "amorphous Ga₀.₆Si₀.₄O₁.₄₆N₀.₁₆ on GaN", "family": "amorphous insulators on GaN and silicon carbide", "design": {"channel": "GaN", "host": "Ga", "guest": "Si", "share": 0.4, "nitrogen": 0.1}, "what": "one cell of amorphous Ga₀.₆Si₀.₄O₁.₄₆N₀.₁₆", "formula": "Ga27N7O66Si18", "method": "Quenched from the melt with the learned potential PET-MAD, which also gave the vibrations, and relaxed with its cell in r²SCAN (our DFT code). The gap with vibrations is from one snapshot, so its difference from the gap at rest is noisy. A gap is at Γ. It passes over one filled level for every 20 anions, and up to as many empty ones that are spread over fewer than ten atoms. The optical permittivity is from r²SCAN in VASP.", "check_against_measurements": {"summary": "Barriers for holes were compared with 18 photoemission values from three groups, mostly of simple oxides on GaN. A change of insulator within one group's values was 0.63 eV off, against 1.03 eV for predicting no change, but among the metal oxides alone it was hardly better than predicting no change. Barriers for electrons failed the same check (1.6 eV off, no better than no change), and oxynitrides, the interface's own dipole and the other properties are unchecked.", "properties": {"barrier for holes": {"bar": "missed, with an error in a change of 0.63 eV, where 0.5 was allowed and predicting no change gives 1.03", "least_change_taken_as_resolved": "0.65 eV"}}, "failed": {"barrier for electrons": "an error in a change of 1.63 eV, against a bar of 0.50 and 1.60 for predicting no change"}}, "known_limit": "Against 12 measured cases on GaN and SiC, ten of this method's conduction edges were within about 0.8 eV, as often high as low. MgO's was about 3 eV too low, and that of an oxide of Al and Ti 1.5 eV too high. So a change in the barrier for electrons between insulators was no better than predicting none.", "caveats": ["By our own rule, a cell is partly crystallised if its cations' strongest Bragg peak is over half a perfect crystal's. Glassy ones have 0.15 to 0.4 of it, and some lie between.", "The hybrid's gaps of these glasses can miss those of real films by about 2 eV either way. Silica's is 9.9 eV against a measured 8.9 (Afanas'ev and Stesmans, 2000), and MgO's barriers on GaN are 2.3 eV for holes and 0.1 for electrons, against a measured 1.2 and 2.8 (Supardan and colleagues, 2019)."], "quench_ps": 13.8, "partly_crystallised": false, "density_g_cm3": 3.385, "optical_permittivity_zz": 2.751, "gap_ev": {"r2scan": 3.159, "hse06": 4.173, "dielectric_dependent_pbe0": 6.004, "dielectric_dependent_pbe0_with_vibrations": 5.952}, "cations": {"Ga": {"anions_around": 3.778, "median_bond_angstrom": 1.878}, "Si": {"anions_around": 4.056, "median_bond_angstrom": 1.627}}, "largest_force_left_ev_angstrom": 0.05, "structure_from_learned_potential": {"lattice_angstrom": [[12.141, 0.0, 0.0], [0.0, 12.141, 0.0], [0.0, 0.0, 12.141]], "sites_fractional": [["O", 0.5724, 0.1465, 0.4132], ["Ga", 0.9209, 0.825, 0.536], ["Si", 0.9667, 0.1646, 0.005], ["Ga", 0.0461, 0.3432, 0.4457], ["Si", 0.1032, 0.6606, 0.6367], ["O", 0.0574, 0.7648, 0.2739], ["O", 0.7687, 0.5036, 0.6101], ["O", 0.7736, 0.921, 0.873], ["O", 0.0291, 0.1491, 0.1258], ["Si", 0.6734, 0.5737, 0.2945], ["O", 0.5853, 0.9296, 0.3646], ["Ga", 0.2279, 0.7343, 0.034], ["O", 0.1868, 0.7927, 0.8876], ["N", 0.4153, 0.049, 0.2711], ["Si", 0.6625, 0.6964, 0.9116], ["Ga", 0.6302, 0.5342, 0.5396], ["O", 0.404, 0.3245, 0.41], ["Ga", 0.7764, 0.3761, 0.1889], ["N", 0.4642, 0.1236, 0.6925], ["Si", 0.8121, 0.1303, 0.7005], ["O", 0.4562, 0.2122, 0.1138], ["O", 0.7775, 0.7046, 0.839], ["O", 0.1693, 0.4982, 0.9304], ["O", 0.9384, 0.087, 0.7243], ["O", 0.2563, 0.2194, 0.2297], ["O", 0.4088, 0.5101, 0.8052], ["Si", 0.9086, 0.4135, 0.9926], ["O", 0.0994, 0.7862, 0.6903], ["Si", 0.3025, 0.365, 0.4879], ["N", 0.599, 0.5686, 0.9238], ["O", 0.1857, 0.386, 0.7496], ["O", 0.2625, 0.2552, 0.557], ["Si", 0.1326, 0.5028, 0.0586], ["O", 0.288, 0.0624, 0.1037], ["O", 0.6024, 0.5538, 0.1826], ["O", 0.9149, 0.6759, 0.1355], ["O", 0.6885, 0.7503, 0.0296], ["O", 0.8404, 0.8462, 0.6786], ["Ga", 0.7858, 0.7422, 0.1431], ["Si", 0.1501, 0.1883, 0.5841], ["O", 0.0984, 0.9699, 0.8105], ["O", 0.1656, 0.6388, 0.5208], ["Si", 0.3655, 0.1489, 0.1835], ["Ga", 0.255, 0.2958, 0.8745], ["Ga", 0.7079, 0.8483, 0.3394], ["O", 0.7974, 0.4598, 0.0537], ["Ga", 0.6364, 0.949, 0.1176], ["Ga", 0.9106, 0.545, 0.5879], ["Si", 0.5342, 0.7455, 0.7043], ["O", 0.7257, 0.7008, 0.2833], ["O", 0.4026, 0.7596, 0.7075], ["O", 0.9353, 0.4439, 0.8665], ["O", 0.7546, 0.8873, 0.194], ["Ga", 0.4326, 0.5608, 0.9509], ["O", 0.6168, 0.3767, 0.5336], ["O", 0.9641, 0.8088, 0.8589], ["Ga", 0.7144, 0.9081, 0.6012], ["Ga", 0.0734, 0.4705, 0.8137], ["O", 0.213, 0.426, 0.1327], ["O", 0.0536, 0.1591, 0.903], ["O", 0.2681, 0.8349, 0.1476], ["O", 0.1414, 0.0843, 0.5021], ["Ga", 0.1841, 0.3563, 0.2597], ["Ga", 0.1598, 0.8624, 0.2519], ["O", 0.8173, 0.2519, 0.6496], ["Ga", 0.1607, 0.0983, 0.1872], ["Ga", 0.4166, 0.4921, 0.211], ["N", 0.131, 0.6389, 0.0964], ["O", 0.1519, 0.1491, 0.7125], ["O", 0.6473, 0.3306, 0.1094], ["O", 0.9531, 0.0955, 0.3776], ["Si", 0.5462, 0.0512, 0.3243], ["O", 0.5915, 0.8307, 0.6224], ["Si", 0.0322, 0.6586, 0.1965], ["O", 0.9012, 0.2787, 0.0025], ["Ga", 0.2926, 0.4858, 0.7051], ["Ga", 0.3848, 0.9388, 0.1598], ["N", 0.1366, 0.9995, 0.2987], ["O", 0.9812, 0.4755, 0.4765], ["O", 0.5754, 0.7611, 0.8314], ["O", 0.8125, 0.2373, 0.2195], ["O", 0.8814, 0.0634, 0.9914], ["Ga", 0.1087, 0.5517, 0.4151], ["O", 0.4545, 0.4579, 0.0537], ["Ga", 0.9411, 0.1891, 0.264], ["Ga", 0.5642, 0.5042, 0.7819], ["O", 0.3485, 0.6852, 0.9511], ["Ga", 0.301, 0.7175, 0.8054], ["N", 0.1939, 0.4123, 0.407], ["Ga", 0.6167, 0.4714, 0.0509], ["O", 0.0468, 0.5555, 0.2799], ["O", 0.5049, 0.8874, 0.0931], ["O", 0.7547, 0.1329, 0.8238], ["O", 0.0423, 0.2634, 0.5675], ["Ga", 0.7182, 0.3574, 0.654], ["O", 0.0215, 0.9104, 0.4758], ["O", 0.0255, 0.5596, 0.6961], ["Si", 0.0585, 0.0225, 0.4158], ["O", 0.7818, 0.8516, 0.4722], ["O", 0.626, 0.3737, 0.7672], ["O", 0.9656, 0.6857, 0.5606], ["O", 0.7643, 0.4766, 0.2997], ["Si", 0.0844, 0.8398, 0.8118], ["O", 0.6654, 0.063, 0.0103], ["O", 0.6014, 0.5856, 0.4067], ["Ga", 0.5297, 0.2753, 0.4667], ["O", 0.6265, 0.0769, 0.2141], ["O", 0.7395, 0.0508, 0.623], ["Ga", 0.6052, 0.1884, 0.1107], ["O", 0.0422, 0.2977, 0.2997], ["O", 0.3511, 0.4544, 0.5739], ["O", 0.5699, 0.6126, 0.6642], ["Si", 0.7679, 0.046, 0.9225], ["O", 0.2168, 0.6203, 0.7231], ["Si", 0.8396, 0.8201, 0.8121], ["Si", 0.0565, 0.0927, 0.7853], ["O", 0.0095, 0.4506, 0.0719], ["N", 0.4886, 0.1866, 0.6331]]}, "structure_after_r2scan": {"lattice_angstrom": [[12.058, 0.047, -0.235], [0.047, 12.035, -0.081], [-0.235, -0.081, 11.979]], "sites_fractional": [["O", 0.5804, 0.1516, 0.4112], ["Ga", 0.9254, 0.8288, 0.5488], ["Si", 0.9707, 0.1501, 0.0137], ["Ga", 0.0474, 0.3874, 0.4365], ["Si", 0.091, 0.656, 0.6428], ["O", 0.0495, 0.7933, 0.2072], ["O", 0.7581, 0.5197, 0.617], ["O", 0.7606, 0.9257, 0.8672], ["O", 0.0342, 0.129, 0.1359], ["Si", 0.6723, 0.5782, 0.2873], ["O", 0.5976, 0.9313, 0.3722], ["Ga", 0.2261, 0.7323, 0.0443], ["O", 0.1866, 0.8036, 0.8965], ["N", 0.4194, 0.0412, 0.2755], ["Si", 0.6623, 0.705, 0.9096], ["Ga", 0.623, 0.5433, 0.5325], ["O", 0.3994, 0.3246, 0.4094], ["Ga", 0.7754, 0.366, 0.196], ["N", 0.4738, 0.1385, 0.7037], ["Si", 0.8065, 0.1358, 0.7018], ["O", 0.4448, 0.2081, 0.12], ["O", 0.78, 0.7096, 0.8436], ["O", 0.1694, 0.4608, 0.9322], ["O", 0.9331, 0.089, 0.7262], ["O", 0.2492, 0.2024, 0.2377], ["O", 0.4069, 0.5192, 0.8026], ["Si", 0.9108, 0.3992, 0.9968], ["O", 0.0851, 0.7841, 0.6973], ["Si", 0.3029, 0.3756, 0.4869], ["N", 0.6031, 0.5756, 0.9207], ["O", 0.1873, 0.3921, 0.7377], ["O", 0.261, 0.268, 0.5564], ["Si", 0.1361, 0.4879, 0.0601], ["O", 0.2826, 0.0446, 0.1087], ["O", 0.6111, 0.5688, 0.1652], ["O", 0.904, 0.6571, 0.1148], ["O", 0.6861, 0.7689, 0.0275], ["O", 0.8376, 0.8482, 0.6817], ["Ga", 0.7893, 0.7431, 0.1413], ["Si", 0.1449, 0.2058, 0.581], ["O", 0.1078, 0.9765, 0.7942], ["O", 0.1609, 0.6153, 0.5386], ["Si", 0.3582, 0.1366, 0.1882], ["Ga", 0.2649, 0.3106, 0.8704], ["Ga", 0.7187, 0.8501, 0.3381], ["O", 0.7969, 0.4448, 0.0537], ["Ga", 0.6376, 0.9423, 0.1106], ["Ga", 0.9018, 0.545, 0.5777], ["Si", 0.5247, 0.753, 0.699], ["O", 0.7371, 0.7012, 0.2842], ["O", 0.3922, 0.7676, 0.7079], ["O", 0.9348, 0.426, 0.8688], ["O", 0.7611, 0.8894, 0.1947], ["Ga", 0.4402, 0.5681, 0.951], ["O", 0.6138, 0.3858, 0.5289], ["O", 0.9635, 0.8306, 0.8692], ["Ga", 0.7086, 0.9102, 0.5965], ["Ga", 0.0681, 0.4582, 0.8086], ["O", 0.2245, 0.4202, 0.14], ["O", 0.0551, 0.1502, 0.9113], ["O", 0.2788, 0.8149, 0.1645], ["O", 0.1442, 0.0892, 0.5135], ["Ga", 0.1886, 0.3453, 0.2643], ["Ga", 0.1782, 0.81, 0.2976], ["O", 0.8126, 0.257, 0.65], ["Ga", 0.1599, 0.0576, 0.2029], ["Ga", 0.4261, 0.4264, 0.1872], ["N", 0.1269, 0.6264, 0.0815], ["O", 0.1385, 0.1737, 0.7142], ["O", 0.641, 0.3262, 0.1152], ["O", 0.9699, 0.0766, 0.3694], ["Si", 0.5525, 0.0499, 0.3255], ["O", 0.5829, 0.8366, 0.6174], ["Si", 0.0267, 0.6644, 0.1771], ["O", 0.9035, 0.2651, 0.013], ["Ga", 0.287, 0.4988, 0.6978], ["Ga", 0.3845, 0.9235, 0.1688], ["N", 0.1619, 0.966, 0.3225], ["O", 0.9257, 0.4648, 0.459], ["O", 0.5728, 0.7685, 0.8273], ["O", 0.8182, 0.2299, 0.2306], ["O", 0.8792, 0.0538, 0.9937], ["Ga", 0.1673, 0.6121, 0.3836], ["O", 0.4652, 0.4473, 0.0335], ["Ga", 0.9529, 0.1871, 0.2738], ["Ga", 0.5595, 0.5109, 0.7756], ["O", 0.3471, 0.6857, 0.9571], ["Ga", 0.2981, 0.7266, 0.8122], ["N", 0.2003, 0.4344, 0.3997], ["Ga", 0.629, 0.471, 0.0442], ["O", 0.0449, 0.5846, 0.2852], ["O", 0.5025, 0.8864, 0.091], ["O", 0.7521, 0.1418, 0.8263], ["O", 0.0437, 0.2851, 0.5467], ["Ga", 0.7193, 0.3698, 0.6523], ["O", 0.0336, 0.9044, 0.4937], ["O", 0.0128, 0.5553, 0.7], ["Si", 0.0755, 0.0094, 0.4244], ["O", 0.7878, 0.8544, 0.4757], ["O", 0.6251, 0.3804, 0.7636], ["O", 0.9636, 0.6846, 0.5608], ["O", 0.7508, 0.4704, 0.3011], ["Si", 0.0833, 0.8491, 0.816], ["O", 0.6593, 0.0643, 0.0074], ["O", 0.5979, 0.5972, 0.3972], ["Ga", 0.5301, 0.2791, 0.4623], ["O", 0.627, 0.0727, 0.2128], ["O", 0.7314, 0.0541, 0.6237], ["Ga", 0.5962, 0.1836, 0.1104], ["O", 0.0447, 0.306, 0.2985], ["O", 0.3603, 0.4632, 0.5751], ["O", 0.5583, 0.6201, 0.6574], ["Si", 0.7624, 0.0499, 0.9221], ["O", 0.2056, 0.6241, 0.7407], ["Si", 0.8377, 0.827, 0.8164], ["Si", 0.0563, 0.0997, 0.7837], ["O", 0.0136, 0.4368, 0.0795], ["N", 0.4899, 0.1909, 0.6326]]}, "run_times": ["r²SCAN and HSE06 on the channel's crystal in our DFT code (4 atoms): 11 s on 16 vCPUs (Intel Xeon).", "melt, quench and vibrations of the glass with PET-MAD, 6 runs (118 atoms): 1,770 to 1,941 s each on 4 vCPUs (Intel Xeon).", "r²SCAN relaxation of the glass in our DFT code, 6 runs (118 atoms): 139 to 835 s each on 16 vCPUs (AMD EPYC).", "levels of the glass in our DFT code, once with HSE06 and twice with dielectric-dependent PBE0, 6 runs (118 atoms): 294 to 612 s each on 16 vCPUs (AMD EPYC).", "melt and quench of the insulator on the channel with PET-MAD, 10 runs (307 atoms): 700 to 2,262 s each on 16 vCPUs (AMD EPYC, Intel Xeon).", "r²SCAN relaxation of the stack in our DFT code, 10 runs (397 atoms): 352 to 1,038 s each on 16 vCPUs (AMD EPYC)."]}